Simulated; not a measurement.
{"fragment": "cyclo[CH2CH2CH2CH2CH2]", "formula": "C5H10", "face": "IrSi(011)", "about": "Part of a network of reactions for the thermal atomic layer deposition of IrSi on itself. The slab was cut from the crystal at rev-vdW-DF2's lattice (a = 5.556, b = 3.295, c = 6.265 Å), and is 7.4 Å thick, with its lowest 50% of atoms held and Si outermost. In rev-vdW-DF2 it had the lowest surface energy, by only 1 to 3%, of 38 endings of 9 low-index faces that aren't polar, each in its smallest cell, at chemical potentials midway between those of the film's equilibria with its two neighbouring solids. In rev-vdW-DF2's tests of this slab with Cl, CO and an adatom, a finer k-mesh than the energies' moved an energy of adsorption by up to 0.03 eV (1.6%), and more held layers by 0.07 eV (4.1%), where the percentages are of those energies' mean size.", "method": "Plane-wave PAW DFT. rev-vdW-DF2 made the structures and vibrations, from starts that learned potentials proposed, and r²SCAN+rVV10, optB88-vdW and RPBE are single points on those structures. optB88-vdW is close kin to rev-vdW-DF2, so their agreement shows little, and RPBE has no dispersion, so it binds large fragments too weakly. A star marks what is adsorbed. Each fragment is alone in its cell on a clean face, where a film that grows is crowded and rough. Energies are electronic, with no zero-point energy unless they say so. The slab is Ir48Si48, with its lowest 48 atoms held, in a cell of 1.57 nm² by 25 Å, with a dipole correction. Its k-mesh is 2×2 shifted for structures and 2×2 shifted for energies, which are extrapolated from a Gaussian smearing of 0.2 eV. Each energy had a search for lower electronic states. rev-vdW-DF2's also tested for a magnet, and the other methods have spin only where it found one. Free molecules and solids were relaxed in rev-vdW-DF2 too, in cells and meshes of their own, and each method has one cutoff for them and the slab. Atoms count as bonded within 1.22 times the sum of their covalent radii plus 0.1 Å, and hollows of different stacking aren't told apart. Wavenumbers are with the slab held still, so by the reduced mass the stretch of a bond to one of its atoms is too low, by up to about half where that atom is much the lighter.", "search": "The learned potential PET-MAD relaxed 112 starts, which were made by docking it at random sites. It then tried 96 changes to the lowest. Another learned potential relaxed 144 more starts. DFT relaxed 5 of the proposed structures.", "known_errors": ["Against 9 binding energies of H, O and small molecules on Ru, Rh and Ir, derived from measurements, the mean absolute error was 0.33 eV (29% of the mean size) in rev-vdW-DF2, 0.49 (43%) in r²SCAN+rVV10, 0.33 (29%) in optB88-vdW and 0.29 (25%) in RPBE. In rev-vdW-DF2, all of them were too strong. RPBE's error is mostly that of NH₃ and two alkanes, which it binds too weakly or not at all. In rev-vdW-DF2, 7 differences between them of over 0.2 eV (0.61 on average) were 25% off, and 100% had the right sign. So rev-vdW-DF2 missed our pass mark (0.2 eV and 25%, with differences under 50% off and 85% right in sign). Trends between faces are barely tested. No measured case had a halogen, a precursor or a large ligand, or was on Mo or a compound.", "A random 75 early fragments were searched again, about three times as hard and from another seed. In rev-vdW-DF2 that found a state over 0.1 eV lower (3% of a mean formation energy) in 6 of them, by at most 0.8 eV. The larger ones among them had had about 50 to 65 starts on PET-MAD, where later ones have 112."], "adsorption_energy_eV": {"reaction": "cyclo[CH2CH2CH2CH2CH2](g) → cyclo[CH2CH2CH2CH2CH2]*", "rev-vdW-DF2": -0.5, "r²SCAN+rVV10": -0.56, "optB88-vdW": -0.58, "RPBE": 0.29, "range": "0.87 eV, 180% of their mean size (0.08 eV without RPBE)", "signs": "differ, but only by RPBE's"}, "formation_energy_eV": {"reaction": "5 CH4(g) → cyclo[CH2CH2CH2CH2CH2]* + 5 H2(g)", "rev-vdW-DF2": 2.96, "r²SCAN+rVV10": 3.36, "optB88-vdW": 2.9, "RPBE": 4.39, "range": "1.49 eV, 44% of their mean size (0.46 eV without RPBE)", "signs": "agree"}, "desorption": {"about": "Whole, by detailed balance with an ideal gas, assuming that every collision sticks with no barrier, on 15 sites a nm². It may react sooner. The adsorbate's atoms vibrate harmonically on a rigid slab, with imaginary modes and those under 50 cm⁻¹ raised to that, which understates the entropy of what is loosely bound.", "°C": [200, 300, 400], "rev-vdW-DF2_zero_point_change_on_adsorbing_eV": -0.02, "free_energy_of_adsorption_at_10_Pa_eV": {"rev-vdW-DF2": [0.66, 0.9, 1.13], "r²SCAN+rVV10": [0.6, 0.83, 1.06], "optB88-vdW": [0.58, 0.81, 1.05]}, "log10_rate_constant_per_s": {"rev-vdW-DF2": [11.1, 11.9, 12.4], "r²SCAN+rVV10": [10.3, 11.3, 11.9], "optB88-vdW": [10.1, 11.1, 11.7], "range": [1.0, 0.8, 0.7]}, "unbound_at_this_structure_or_too_weakly_bound_for_a_rate_in": ["RPBE"]}, "in_rev-vdW-DF2": {"bonded": "no bond to the slab", "bonds_to_the_slab_Å": "none, and the nearest contact is 2.52 Å", "own_bonds_Å": {"C1–C4": 1.53, "C4–C7": 1.54, "C7–C10": 1.55, "C1–C13": 1.53, "C10–C13": 1.54}, "bader_charge_e": -0.03, "bader_charges_e": {"C1": 0.04, "C4": 0.03, "C7": 0.03, "C10": 0.03, "C13": 0.03}, "work_function_eV": {"clean": 4.95, "with_it": 4.74}, "largest_move_of_a_slab_atom_Å": 0.03, "wavenumbers_cm-1": "23 37 61 67 89 98 108 264 534 603 730 792 836 872 884 893 935 966 1015 1031 1132 1158 1164 1193 1221 1258 1263 1280 1295 1297 1403 1418 1420 1425 1444 2769 2855 2888 2892 2905 2943 2956 2973 2984 2990", "structure_Å": "C1 0.00 0.00 3.28; H2 -0.57 0.80 2.77; H3 -0.13 0.15 4.37; C4 1.49 0.00 2.92; H5 2.06 0.81 3.40; H6 1.59 0.15 1.83; C7 1.98 -1.40 3.31; H8 2.42 -1.39 4.32; H9 2.78 -1.76 2.64; C10 0.73 -2.32 3.27; H11 0.56 -2.79 4.25; H12 0.85 -3.15 2.55; C13 -0.45 -1.41 2.89; H14 -1.41 -1.72 3.34; H15 -0.59 -1.44 1.78"}, "run_times": ["a search for a fragment's poses with the learned potential PET-MAD (111 atoms): 597 s on 16 vCPUs (AMD EPYC).", "relaxations with a learned potential, and not DFT (111 atoms): 29 s on one shared H100.", "rev-vdW-DF2 relaxation of a slab, 6 runs (96 to 111 atoms): 55 to 1,262 s each on 16 vCPUs (AMD EPYC, Intel Xeon).", "rev-vdW-DF2 single point on a slab, with a search for lower electronic states, 3 runs (96 to 111 atoms): 29 to 420 s each on 16 vCPUs (AMD EPYC, Intel Xeon).", "r²SCAN+rVV10 single point on a slab, with a search for lower electronic states, 2 runs (96 to 111 atoms): 116 to 227 s each on 16 vCPUs (AMD EPYC, Intel Xeon).", "optB88-vdW single point on a slab, with a search for lower electronic states, 2 runs (96 to 111 atoms): 31 to 37 s each on 16 vCPUs (AMD EPYC).", "RPBE single point on a slab, with a search for lower electronic states, 2 runs (96 to 111 atoms): 21 to 32 s each on 16 vCPUs (AMD EPYC).", "rev-vdW-DF2 force constants of an adsorbate by finite differences in the DFT code, 3 runs (111 atoms): 617 to 2,721 s each on 16 vCPUs (AMD EPYC, Intel Xeon)."]}